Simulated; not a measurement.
{"formula": "CdSnAs2", "space_group": "I-42d", "property": "point defect", "of": {"defect": "As on Sn's site"}, "method": {"name": "HSE06 supercell at one k-point, with the atoms relaxed from where r²SCAN+rVV10 left them after a search in PBEsol, and corrected for its size, with r²SCAN+rVV10's changes of energy in a larger supercell of 96 atoms", "program": "VASP 6.6.1, with our DFT code for the band gap and the permittivities, and pydefect 0.10.1 for the correction", "known_error": "This sort of defect wasn't checked systematically, but donors' levels deeper than 0.1 eV were 0.3 eV from measured ones on average, and anion vacancies' 0.5 eV; those tests had no larger supercell, no relaxation in the hybrid and no host whose gap r²SCAN closes."}, "notes": ["Charges from +1 to −1 were calculated, in a supercell of 48 atoms whose images lie 11.4 Å apart. There, at one mean-value k-point, away from Γ, VASP relaxed ten defect structures with PBEsol, and then, with r²SCAN+rVV10, the best at each charge that the defect held. A relaxation stops, often at its first step in the second functional, once it is predicted to gain under 4 meV more in the first or 8 meV in the second, and that gain is counted. One that runs out of steps may have up to 50 meV left. The size correction (after Kumagai and Oba) uses a static permittivity of 15.5 to 17.0 by axis, from our DFT code's perturbation theory with r²SCAN. That functional gives this crystal next to no gap, so the permittivity is a rough one, from a coarse k-mesh that avoids the points of high symmetry.", "A shallow level's depth isn't the hybrid's own, since the model takes its mass and permittivity from the study in r²SCAN.", "The values leave out spin–orbit coupling."], "caution": "Some of these results are doubtful; see the notes after them.", "structure": {"cell": {"a": 6.116, "c": 11.964}, "sites": [["Cd", "4a", 0, 0, 0], ["Sn", "4b", 0, 0, 0.5], ["As", "8d", 0.2541, 0.25, 0.125]], "relaxed_in": "r²SCAN+rVV10", "starting_structure": "a calculated one from the Materials Project"}, "values": {"host_band_gap_eV": 0.28, "stable_charges": [1, 0], "transition_levels": [{"charges": "+1/0", "above_valence_band_eV": 0.28, "below_conduction_band_eV": 0.0, "kind": "shallow donor"}]}, "ground_state": {"method": "r²SCAN+rVV10", "program": "our DFT code", "energy_above_hull_meV_per_atom": 0, "magnetic_order": "none"}, "notes_on_the_results": {"notes": ["VASP then relaxed the perfect cell and three of the defect's structures in HSE06, on the same lattice but without dispersion forces. The perfect cell's atoms moved by up to 0.01 Å, which gained 0.01 eV, and the defect's structures were given the same moves beforehand. The valence-band top is the perfect cell's highest level, moved by r²SCAN's step from its k-point to the true top. The gap of 0.28 eV is HSE06's by our DFT code on r²SCAN's structure, plus the 0.01 eV by which relaxing widened it at the cell's k-point.", "With r²SCAN+rVV10, VASP also relaxed the states that are stable or nearly so in a larger supercell, of 96 atoms whose images lie 14.3 Å apart, and corrected them likewise. That changed their energies by +0.01 eV at +1. HSE06 wasn't run in that cell, and its energies at those charges are given the same changes.", "As the Fermi level rises through the gap, the defect's charge goes from +1 to 0. (+1/0) is shallow: no deeper state of its electron was found, and a hydrogen-like model with a calculated band mass of 0.051 free-electron masses binds it by under 0.01 eV. No negative state was found to be stable in the gap.", "Counting from the valence-band top, the study from r²SCAN+rVV10's energies, in HSE06's gap of 0.27 eV on r²SCAN's structure, has (+1/0) shallow, under 0.01 eV from the conduction-band bottom by a hydrogen-like model.", "At a charge of +1, it has 4 As at 2.47 Å, where Sn had 4 As at 2.61 Å.", "The defect's own relaxation in HSE06 gained 0.00 eV at +1, 0.00 eV at 0 and 0.01 eV at −1.", "With so narrow a gap in r²SCAN the bands are far from parabolic, so the band mass is rough, and so is a shallow level's depth. Only the nearest neighbours are listed, so longer bonds may be left out.", "In r²SCAN+rVV10 the crystal's bands meet or nearly do, so its step to the valence-band top is rough.", "The remaining notes are on the crystal's structure and ground state.", "The ground state's bands, in r²SCAN+rVV10, touch or overlap only slightly, and that functional can close a real gap."]}, "run_times": {"this_property": ["Our DFT code, r²SCAN single point, 2 runs (8 atoms): 5 s (75 k-points) and 12 s (432 k-points) on 4 vCPUs (AMD EPYC).", "Our DFT code, r²SCAN single point with band energies, 2 runs (8 atoms, 200 k-points): 11 s (bands at 112 k-points) and 23 s (bands at 301 k-points) on 16 vCPUs (Intel Xeon).", "Our DFT code, r²SCAN single point with band energies, 3 runs (8 atoms): from 7 s (75 k-points, bands at 4 k-points) to 15 s (200 k-points, bands at 15 k-points) on 4 vCPUs (AMD EPYC), summing to 31 s.", "Our DFT code, HSE06 single point (8 atoms, 75 k-points): 20 s on 16 vCPUs (AMD EPYC).", "Our DFT code, HSE06 single point with band energies, 3 runs (8 atoms, 75 k-points, bands at 3 k-points): 41 to 86 s each on 16 vCPUs, summing to 3.5 min.", "Our DFT code, r²SCAN DFPT permittivity and Born charges with their ground state (8 atoms, 32 k-points): 4.8 min on 4 vCPUs (AMD EPYC).", "Our DFT code, r²SCAN DFPT Γ-point phonons with their ground state (8 atoms, 32 k-points): 13 min on 4 vCPUs (AMD EPYC).", "pydefect, finite-size charge corrections, 13 runs: 2 s each on 4 vCPUs (AMD EPYC), summing to 26 s.", "Its runs, timed or not, include those on the perfect crystal, and the semilocal search for the defect's structures."]}}